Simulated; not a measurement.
{"formula": "Dy4GaSbS9", "space_group": "Aea2", "property": "Bader charges", "method": {"name": "r²SCAN, with Bader's analysis of the density", "program": "our DFT code", "known_error": "In our tests on ten compounds of lanthanides with 4f in the core, our DFT code's charge on the lanthanide was 0.03 to 0.08 e higher than VASP's, and no other element's differed by more."}, "notes": ["Sites are numbered by element in the order of the structure's list, and are given only where an element's atoms differ by 0.05 e or more.", "A Bader charge is not an oxidation state: in a salt it's usually smaller, and in an alloy it also counts how the atoms share the space.", "Our own script averages the atoms' charges, and gives any maximum of the density on a bond between two like atoms of a non-metal or metalloid to those atoms.", "The values leave out spin–orbit coupling.", "The remaining notes are on the crystal's structure and ground state.", "Dy is calculated as trivalent, with its 4f electrons held in the core, so their moment and levels are left out. Its PAW file is pslibrary's, regenerated with an added f projector that was set by agreement with VASP.", "The gap in r²SCAN is usually too narrow, but the 4f levels that are left out, above all Pr's and Tb's, can really lie inside a wide gap, and make the real one narrower still.", "The ground state's values with spin–orbit coupling are our DFT code's without it, plus the changes that VASP finds in r²SCAN, since our DFT code can't add it with our PAW files that hold 4f electrons in the core."], "structure": {"cell": {"a": 13.488, "b": 13.842, "c": 14.099}, "sites": [["Dy", "8b", 0.0995, 0.1716, 0], ["Dy", "8b", 0.1039, 0.1093, 0.4534], ["Dy", "8b", 0.1865, 0.1659, 0.719], ["Dy", "8b", 0.1883, 0.3902, 0.4919], ["Ga", "8b", 0.0903, 0.3947, 0.2272], ["Sb", "8b", 0.1141, 0.4204, 0.7634], ["S", "4a", 0, 0, 0.0081], ["S", "4a", 0, 0, 0.6341], ["S", "8b", 0.014, 0.1928, 0.8197], ["S", "8b", 0.0695, 0.254, 0.575], ["S", "8b", 0.0819, 0.0945, 0.257], ["S", "8b", 0.0996, 0.4093, 0.9366], ["S", "8b", 0.1886, 0.3005, 0.1322], ["S", "8b", 0.1968, 0.4866, 0.316], ["S", "8b", 0.2442, 0.2321, 0.3873], ["S", "8b", 0.2464, 0.0578, 0.0713]], "relaxed_in": "r²SCAN", "starting_structure": "a measured one from the Crystallography Open Database"}, "values": {"mean_charges_e": {"Dy": 1.98, "Ga": 1.34, "Sb": 1.24, "S": -1.17}, "charges_of_unlike_sites_e": {"S1": -1.31, "S2": -1.04, "S3": -1.14, "S4": -1.3, "S5": -0.95, "S6": -1.09, "S7": -1.16, "S8": -1.11, "S9": -1.28, "S10": -1.29}, "mean_basin_volumes_Å3": {"Dy": 15.7, "Ga": 12.0, "Sb": 21.6, "S": 25.9}}, "ground_state": {"method": "r²SCAN", "program": "our DFT code", "energy_above_hull_meV_per_atom": 0, "magnetic_order_without_4f_moments": "none"}, "run_times": {"this_property": ["Our DFT code, r²SCAN single point with Bader charges (60 atoms, 32 k-points): 65 s on 16 vCPUs (AMD EPYC)."]}}